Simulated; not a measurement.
{"formula": "C8H7NO2S", "space_group": "P2_1/c", "property": "refractive index and optical absorption", "method": {"name": "r²SCAN+rVV10 by independent particles, moved to HSE06's gap, without excitons, local fields, phonons or spin–orbit coupling", "program": "dft", "known_error": "In our tests on three crystals of molecules or rare-gas atoms the refractive index was 6 to 9% too high, partly because their relaxed cells are denser than the measured ones."}, "notes": ["Local fields, which are strong in a molecule or a molecular ion, would lower the index most along its bonds, and can halve the birefringence, though they hardly changed a carbonate's.", "The onsets rest on HSE06's gap, which is too narrow in such crystals, and leave out excitons, which lower a real edge and so take back much of that error, or reverse it. In our two tests, that gap lay 0.3 and 0.4 eV above the measured edge of absorption.", "Coordinates of k are in the reciprocal axes of the conventional cell.", "The remaining notes are on the crystal's structure and ground state.", "In a crystal of molecules, the gap in r²SCAN+rVV10 was typically 35 to 45% narrower than by G₀W₀ in our tests."], "values": {"refractive_index_at_long_wavelengths": 1.76, "electronic_permittivity": 3.11, "refractive_index_at_589_nm": 1.81, "refractive_index_at_589_nm_by_polarisation": {"at 23° from c": 1.67, "at 20° from a": 1.86, "along b": 1.9}, "birefringence_at_long_wavelengths": 0.188, "birefringence_at_589_nm": 0.225, "abbe_number": 22, "onset_of_direct_absorption_at_1_per_μm_eV": 4.42, "onset_above_band_gap_eV": 0.0, "onset_of_direct_absorption_at_10_per_μm_eV": 4.53, "direct_absorption_at_589_nm_per_μm": 0, "efficiency_of_an_ideal_solar_cell_0.5_μm_thick_by_direct_absorption_percent": 0.0}, "structure": {"cell": {"a": 6.315, "b": 15.277, "c": 8.261, "beta": 93.64}, "sites": [["C", "4e", 0.0151, 0.1492, 0.4032], ["C", "4e", 0.0481, 0.1951, 0.9037], ["C", "4e", 0.1307, 0.2229, 0.3682], ["C", "4e", 0.1448, 0.6857, 0.5242], ["C", "4e", 0.179, 0.6561, 0.0251], ["C", "4e", 0.2563, 0.7394, 0.989], ["C", "4e", 0.2999, 0.5759, 0.9855], ["C", "4e", 0.3377, 0.0837, 0.0448], ["H", "4e", 0.0746, 0.0851, 0.373], ["H", "4e", 0.204, 0.6212, 0.4963], ["H", "4e", 0.2808, 0.2176, 0.3125], ["H", "4e", 0.2535, 0.5205, 0.0583], ["H", "4e", 0.2715, 0.5593, 0.8572], ["H", "4e", 0.4058, 0.7449, 0.9318], ["H", "4e", 0.4698, 0.5861, 0.0065], ["O", "4e", 0.0598, 0.0283, 0.8307], ["O", "4e", 0.3527, 0.1258, 0.7492], ["N", "4e", 0.4397, 0.0739, 0.1646], ["S", "4e", 0.1934, 0.1033, 0.8579]], "relaxed_in": "r²SCAN+rVV10", "starting_structure": "a measured one from the Crystallography Open Database"}, "ground_state": {"method": "r²SCAN+rVV10", "program": "dft", "energy_above_hull_meV_per_atom": 331, "magnetic_order": "none"}, "notes_on_the_results": {"notes": ["Every transition is moved up by 0.76 eV, which makes the least direct gap 4.42 eV, as in HSE06. That is also its band gap.", "The transition across r²SCAN+rVV10's least direct gap, at the zone-boundary point k = (0.5, 0, 0), is allowed: its Kane energy 2|p|²/m is 1.06 eV, as a mean over polarisations. That is summed over the 2 transitions within about 0.03 eV of the lowest.", "Some polarisation reaches 1 per μm at 4.42 eV, and at 4.62 eV all of them do, a spread of 0.20 eV. The first polarisation lies at 27° from a and the last at 26° from c, 85° apart.", "Up to 11 eV, the mean ε₂, smoothed by 0.1 eV, has 5 peaks, of which the lowest in energy and the most prominent are 4.7 at 4.8 eV, 3.1 at 6.2 eV, 2.0 at 7.8 eV and 1.8 at 10.0 eV.", "The remaining notes are on the crystal's structure and ground state.", "Its volume ends 6% smaller than in the measured structure from which it began. The calculation leaves out thermal and zero-point expansion."]}, "run_times": {"this_property": ["HSE06 single point with band energies (76 atoms, 6 k-points, bands at 6 k-points): 30 s on 32 vCPUs (Intel Xeon).", "r²SCAN+rVV10 single point with independent-particle optics (76 atoms, 24 k-points, 12-point k-mesh for the optics, 313 bands, k·p interpolation between the k-points): 2.7 min on 16 vCPUs (Intel Xeon).", "r²SCAN+rVV10 single point with independent-particle optics (76 atoms, 24 k-points, 1 k-point for the optics, 117 empty bands): 55 s on 16 vCPUs (Intel Xeon).", "Together these used 74 vCPU-minutes."]}}